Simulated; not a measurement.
{"formula": "AsTe", "space_group": "Fm-3m", "property": "lattice thermal conductivity", "of": {"temperature_K": 300}, "method": {"name": "the phonons' Boltzmann equation with three-phonon, four-phonon and isotope scattering but none by electrons, and wave-like tunnelling between branches, on forces from r²SCAN+rVV10", "program": "The DFT code, phono3py 4.13 and FourPhonon 1.3, with our own scripts for the force constants", "known_error": "Our test against measurement left out runs that failed such a check."}, "notes": ["The supercells' electrons are smeared by 0.2 eV, which weakens any anomaly that comes from the Fermi surface.", "Wavevectors q are in the reciprocal axes of the conventional cell.", "The values leave out spin–orbit coupling.", "The remaining notes are on the crystal's structure and ground state.", "A real form can lie above another if it is made at high pressure or temperature. DFT can also misrank two forms, as r²SCAN puts rutile above anatase, and hcp Co above bcc."], "caution": "Some of these results are doubtful; see the notes after them.", "values": {"conductivity_W_per_m_K": null}, "structure": {"cell": {"a": 5.875}, "sites": [["As", "4a", 0, 0, 0], ["Te", "4b", 0.5, 0.5, 0.5]], "relaxed_in": "r²SCAN+rVV10", "starting_structure": "a calculated one from the Materials Project"}, "ground_state": {"method": "r²SCAN+rVV10", "program": "dft", "energy_above_hull_meV_per_atom": 125, "magnetic_order": "none"}, "notes_on_the_results": {"notes": ["The conductivity isn't settled, since the fitted force constants miss the harmonic forces by 7.0%, where the limit is 5%. That is a failure of the fit, which in a magnet or a metal can come of the electrons changing their state as the atoms move.", "The fitted force constants miss the cubic forces by 28.0%, where the limit is 25%. That is a failure of the fit, which in a magnet or a metal can come of the electrons changing their state as the atoms move. The solution itself came to 6.55 W/(m K), as a mean over directions. That and the figures below may be far off, and count as no values. The force constants were fitted to the forces in 72 randomly displaced supercells, without the long-range forces of Born charges, which need a gap.", "In r²SCAN+rVV10 the crystal has no gap, or one of under 0.1 eV. Heat that electrons carry, which is most of a good metal's, is left out, and so is their scattering of phonons. In our test, InAs, InSb and black phosphorus, whose calculated gaps are under 0.1 eV, came within 13% of their measured conductivities. Cu, TiC and θ-TaN came within 15% of the lattice's part in published calculations that have that scattering, but W was 4 times as high. Al was about 2 to 3.5 times as high as published even without it. TiN, HfN, TaC and NbC, which were checked for their high values, were 4 to 9 times as high as published lattice parts.", "The heat capacity is 1.60 MJ/(m³ K). In displacements as large as classical thermal motion's, the cubic forces are 23% of the harmonic ones. The strongest bonds set that figure, which says little of a loosely held atom. Over all the modes, most of which carry little heat, the phonons' widths are on average 1.9% of their frequencies. Four-phonon collisions make 33% of the scattering of those that carry the heat.", "Half of the heat is carried by phonons below 82 cm⁻¹, and nine tenths below 117, in a spectrum that reaches 162. Half is carried by free paths of over 9.9 nm, in modes that hold 16% of the heat capacity. Half is carried by phonons that are faster than 2.2 km/s, and half by those that live longer than 4.3 ps. These medians follow whichever modes still carry the heat, so more scattering can raise them.", "By frequency, in steps of 20 cm⁻¹ from zero, the shares of the heat are 3, 7, 12, 26, 22, 21 and 7%, with 1% above 140. By branch, counted from the lowest at each wavevector, they are 26, 21, 16, 13, 15 and 9%.", "These are the 8 modes with the largest shares of the heat on this mesh of 9,261 wavevectors, each with its number of equivalent wavevectors, its frequency, speed and lifetime, and their joint share: branch 3 at q = (5/21, 1/7, 1/21), ×48, 64 cm⁻¹, 4.2 km/s, 4.9 ps, 0.7%; branch 3 at q = (2/7, 4/21, 2/21), ×48, 77 cm⁻¹, 3.5 km/s, 6.2 ps, 0.6%; branch 3 at q = (1/3, 1/7, 1/21), ×48, 84 cm⁻¹, 3.1 km/s, 5.7 ps, 0.5%; branch 2 at q = (1/7, 1/21, 1/21), ×24, 17 cm⁻¹, 2.8 km/s, 14 ps, 0.5%; branch 3 at q = (1/21, 1/21, 1/21), ×8, 16 cm⁻¹, 3.4 km/s, 19 ps, 0.5%; branch 3 at q = (5/21, 1/7, 1/7), ×24, 66 cm⁻¹, 4.0 km/s, 6.8 ps, 0.4%; branch 3 at q = (4/21, 4/21, 2/21), ×24, 59 cm⁻¹, 3.7 km/s, 7.9 ps, 0.4%; branch 3 at q = (2/7, 2/21, 0), ×24, 73 cm⁻¹, 3.9 km/s, 6.4 ps, 0.4%. The modes nearest Γ also stand for the longer waves that the mesh misses, so their shares, and those of the lowest frequencies, depend on the mesh. The four-phonon rates are sampled at random, so the lifetime and share of a mode that is scattered mostly that way can be far off.", "It would be 91% higher without four-phonon scattering, 2% higher with one isotope of each element, and 7% lower by relaxation times, which treat every collision as resisting the flow. The rise without four-phonon scattering is more than those collisions' share suggests, partly since it rests on modes with little other scattering, which are sampled coarsely. Tunnelling between modes gives 2% of it, or 0.15 W/(m K), which is left out of the shares of the heat above. Tunnelling isn't calculated again for any figure in grains, with one isotope or without four-phonon scattering. In grains of 100 nm, whose walls scatter every phonon, it is 5.86 W/(m K), or 89% as much.", "A separate calculation of its harmonic spectrum, by frozen waves, found no imaginary mode at its own wavevectors.", "The remaining notes are on the crystal's structure and ground state.", "Another structure of this formula, one built by analogy with a form of SbTe, in space group P-3m1, whose strongest bonds, judged by their lengths, form layers, lies 88 meV per atom below the crystal."]}, "run_times": {"this_property": ["Drawing of randomly displaced supercells: 1 s on 4 vCPUs (AMD EPYC).", "r²SCAN+rVV10 single point, 76 runs: from 17 s (30 atoms, 3×3×3 k-mesh) to 67 s (32 atoms, 50 k-points) on 16 vCPUs, summing to 42 min.", "phono3py and FourPhonon, phonon Boltzmann transport with three-phonon scattering and randomly sampled four-phonon processes, after a fit of force constants to given forces (2 atoms, 9,261 three-phonon q-points): 98 s on 16 vCPUs (AMD EPYC).", "Together these used 12 vCPU-hours."]}}